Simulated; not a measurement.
{"formula": "C3H4KN3OS3", "space_group": "P-1", "property": "spin–orbit splittings at the band edges", "method": {"name": "r²SCAN with spin–orbit coupling", "program": "dft", "known_error": "In our tests on 11 semiconductors with no atom heavier than tellurium, r²SCAN's split-off energies were typically 5% under the measured ones (in Carrier and Wei, arXiv:cond-mat/0403409), while its gaps are usually too narrow, and its spin splittings have had only one test against measurement (Sakano et al., arXiv:1205.3005)."}, "notes": ["The bands, and so the gap, were made self-consistent with spin–orbit coupling, with no atom moved.", "The crystal has an inversion, which with time reversal keeps every level twofold, so no band's spins are split.", "Coordinates of k are in the reciprocal axes of the conventional cell.", "The remaining notes are on the crystal's structure and ground state.", "The gap in r²SCAN+rVV10 is typically 20 to 30% too narrow, by our tests."], "values": {"r²SCAN_gap_without_the_coupling_eV": 2.5, "r²SCAN_gap_with_the_coupling_eV": 2.5, "valence_top_at": "zone-boundary point k = (0.5, 0.5, 0.5)", "conduction_bottom_at": "zone-boundary point k = (0.5, 0.5, 0.5)", "valence_spin_splitting_meV": 0, "valence_spin_splitting_coefficient_α_eV_Å": 0, "conduction_spin_splitting_meV": 0, "conduction_spin_splitting_coefficient_α_eV_Å": 0}, "structure": {"cell": {"a": 7.143, "b": 10.264, "c": 11.563, "alpha": 75.94, "beta": 81.53, "gamma": 88.87}, "sites": [["K", "2i", 0.2247, 0.3727, 0.4035], ["K", "2i", 0.2298, 0.5652, 0.0482], ["C", "2i", 0.0781, 0.2353, 0.0998], ["C", "2i", 0.1903, 0.0272, 0.0592], ["C", "2i", 0.2253, 0.027, 0.5206], ["C", "2i", 0.2599, 0.2396, 0.9164], ["C", "2i", 0.3266, 0.8146, 0.4825], ["C", "2i", 0.4056, 0.0252, 0.3381], ["O", "2i", 0.0563, 0.5906, 0.2891], ["O", "2i", 0.4793, 0.4132, 0.1694], ["N", "2i", 0.087, 0.098, 0.1301], ["N", "2i", 0.1626, 0.3059, 0.992], ["N", "2i", 0.2402, 0.8895, 0.5554], ["N", "2i", 0.2742, 0.1025, 0.9516], ["N", "2i", 0.3113, 0.0943, 0.412], ["N", "2i", 0.407, 0.8866, 0.3729], ["H", "2i", 0.0196, 0.0445, 0.2131], ["H", "2i", 0.0872, 0.682, 0.2891], ["H", "2i", 0.0748, 0.4044, 0.7261], ["H", "2i", 0.1759, 0.8385, 0.6397], ["H", "2i", 0.3503, 0.0519, 0.8934], ["H", "2i", 0.4301, 0.5397, 0.7996], ["H", "2i", 0.4802, 0.8342, 0.3156], ["H", "2i", 0.4943, 0.6832, 0.8074], ["S", "2i", 0.0433, 0.6865, 0.8004], ["S", "2i", 0.1036, 0.106, 0.6191], ["S", "2i", 0.2136, 0.8617, 0.1024], ["S", "2i", 0.3339, 0.6468, 0.5255], ["S", "2i", 0.3683, 0.3192, 0.7779], ["S", "2i", 0.4712, 0.8995, 0.7967]], "relaxed_in": "r²SCAN+rVV10", "starting_structure": "a measured one from the Crystallography Open Database"}, "ground_state": {"method": "r²SCAN+rVV10", "program": "dft", "energy_above_hull_meV_per_atom": 79, "magnetic_order": "none"}, "notes_on_the_results": {"notes": ["Without the coupling, neither edge is a threefold level that lies clear of the other bands, so no split-off energy is given."]}, "run_times": {"this_property": ["r²SCAN single point, 2 runs (60 atoms): 10 s (12 k-points) and 24 s (54 k-points) on 16 vCPUs (AMD EPYC).", "r²SCAN single point with band energies, 3 runs (60 atoms, 12 k-points): from 15 s (bands at 15 k-points) to 50 s (bands at 82 k-points) on 16 vCPUs (AMD EPYC), summing to 90 s.", "r²SCAN+SOC single point with band energies (60 atoms, 12 k-points, with a search for the band edges over many further k-points): 38 s on 16 vCPUs (AMD EPYC).", "Together these used 43 vCPU-minutes."]}}